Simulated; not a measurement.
{"formula": "Ti2I2BrCl", "space_group": "Pmn2_1", "property": "band gap", "method": {"name": "HSE06, without phonons or spin–orbit coupling, but for the values that name the coupling", "program": "dft", "known_error": "In our tests on 44 magnetic insulators of 3d metals, HSE06 missed the measured gap, mostly an edge of absorption, by 0.7 eV on average, and was usually too wide."}, "notes": ["Whether the gap is direct is judged in the zone of the magnetic cell, which is twice as large as the crystal's primitive cell and folds its bands.", "Excitations within a partly filled d shell can absorb light far below this gap.", "That is with the moments along c, and is only an estimate, since a magnet's band edges may be other states in the two methods.", "The remaining notes are on the crystal's structure and ground state.", "r²SCAN+U+rVV10 can choose the wrong magnetic order, or give one to a crystal that really has none."], "caution": "The crystal's structure or ground state is in some doubt; see the notes after the results.", "structure": {"cell": {"a": 4.029, "b": 6.856, "c": 13.144}, "sites": [["Ti", "2a", 0, -0.0336, -0.0017], ["Ti", "2a", 0, 0.5169, 0.5], ["I", "2a", 0, 0.3094, 0.8658], ["I", "2a", 0, 0.8605, 0.6306], ["Br", "2a", 0, 0.1903, 0.3857], ["Cl", "2a", 0, 0.6404, 0.0954]], "relaxed_in": "r²SCAN+U+rVV10 (U = 1.4 eV on Ti)", "starting_structure": "a calculated one from the Open Quantum Materials Database"}, "values": {"band_gap_eV": 2.58, "gap_type": "indirect", "least_direct_gap_eV": 2.64, "band_gap_with_spin_orbit_eV": 2.56, "sizes_of_the_largest_moments_within_atomic_spheres_μB": {"Ti": 1.57}}, "ground_state": {"method": "r²SCAN+U+rVV10", "program": "dft", "energy_above_hull_meV_per_atom": 16, "band_gap_eV": 2.1, "band_gap_with_spin_orbit_eV": 2.08, "magnetic_order": "antiferromagnetic"}, "notes_on_the_results": {"notes": ["The gap with spin–orbit coupling is HSE06's, less the 0.02 eV that the coupling takes from the gap in r²SCAN+U+rVV10 on this structure.", "The remaining notes are on the crystal's structure and ground state.", "The crystal's relaxation moved far from the starting structure.", "In its magnetic order, a distortion shifts atoms by up to 0.01 Å, which is averaged out in the structure that is given."]}, "run_times": {"this_property": ["HSE06 single point with band energies, 2 runs (24 atoms, 12 k-points, bands at 9 k-points, spin-polarised): 2.7 to 2.8 min each on 32 vCPUs (Intel Xeon).", "PBEsol+U single point, 2 runs (24 atoms, 4 k-points, spin-polarised): 22 to 34 s each on 4 vCPUs (Intel Xeon).", "PBEsol+U search for the lowest filling of the orbitals (24 atoms, 4 k-points, spin-polarised, light settings): 10 min on 4 vCPUs (Intel Xeon).", "Together these used 3.7 vCPU-hours."]}}